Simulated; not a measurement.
{"formula": "LiAg2PuO4", "space_group": "P2/m", "property": "refractive index and optical absorption", "method": {"name": "r²SCAN by independent particles, moved to HSE06's gap, without excitons, local fields, phonons or spin–orbit coupling", "program": "dft", "known_error": "We have no test on magnets, and in our tests on 54 other crystals with direct gaps over 1.2 eV, it missed the refractive index measured below the gap by 3% on average."}, "notes": ["Spin–orbit coupling, which is left out, splits a partly filled f shell, and may change the gap and this spectrum markedly.", "The onsets share the error of HSE06's gap. We have no test on such magnets, and in our tests on four magnetic dioxides of actinides HSE06 missed the measured gap by 0.3 eV on average.", "The remaining notes are on the crystal's structure and ground state.", "A partly filled 5f shell has several states in r²SCAN, and a calculation can end in one that is up to 0.1 eV per atom above the lowest, with another gap and another ranking of the magnetic orders.", "r²SCAN puts the filled 5f levels of plutonium too high and the empty ones too low, so the real gap may be much wider than r²SCAN's, as it was by 1.5 to 2 eV in our tests of three dioxides.", "r²SCAN can choose the wrong magnetic order, or give one to a crystal that really has none."], "caution": "Some of these results are doubtful; see the notes after them.", "structure": {"cell": {"a": 5.21, "b": 3.527, "c": 6.559, "beta": 107.63}, "sites": [["Li", "1a", 0, 0, 0], ["Ag", "1f", 0, 0.5, 0.5], ["Ag", "1g", 0.5, 0, 0.5], ["Pu", "1e", 0.5, 0.5, 0], ["O", "2m", 0.3972, 0, 0.1715], ["O", "2n", 0.1158, 0.5, 0.83]], "relaxed_in": "r²SCAN", "starting_structure": "a calculated one from the Alexandria database"}, "values": {"refractive_index_at_long_wavelengths": 2.26, "electronic_permittivity": 5.12, "refractive_index_at_589_nm": 2.38, "refractive_index_at_589_nm_by_polarisation": {"at 23° from c": 2.23, "along b": 2.36, "at 41° from a": 2.53}, "birefringence_at_long_wavelengths": 0.266, "birefringence_at_589_nm": 0.305, "abbe_number": null, "onset_of_direct_absorption_at_1_per_μm_eV": 3.04, "onset_above_band_gap_eV": 0.54, "onset_of_direct_absorption_at_10_per_μm_eV": 3.41, "direct_absorption_at_589_nm_per_μm": 0, "efficiency_of_an_ideal_solar_cell_0.5_μm_thick_by_direct_absorption_percent": 4.7}, "ground_state": {"method": "r²SCAN", "program": "dft", "energy_above_hull_meV_per_atom": 28, "magnetic_order": "antiferromagnetic"}, "notes_on_the_results": {"notes": ["Every transition is moved up by 1.50 eV, which makes the least direct gap 2.54 eV, as in HSE06. The band gap in HSE06 is 2.50 eV, and without phonons nothing is absorbed between the two.", "The transition across r²SCAN's least direct gap is forbidden or nearly so: its Kane energy 2|p|²/m is under 0.01 eV. The first transition at that point whose mean Kane energy is 1 eV or more lies 1.84 eV higher.", "Direct absorption that is under 1 per μm, but can still matter in a thick piece, begins at the least direct gap of 2.54 eV.", "Some polarisation reaches 1 per μm at 2.85 eV, and at 3.06 eV all of them do, a spread of 0.21 eV. The first polarisation lies along b and the last at 10° from a, 90° apart. In between, the strongest absorption falls back to 1.1 per μm, at 3.00 eV.", "Up to 10 eV, the mean ε₂, smoothed by 0.1 eV, has a peak of 7.7 at 6.0 eV.", "The mean index rises by 0.1066 from 656 to 486 nm, for an Abbe number of 12.9, which doesn't count, since the crystal absorbs at or near those wavelengths.", "Sunlight (AM1.5G) offers 6.2 mA/cm² above the band gap of 2.50 eV, of which a film 500 nm thick on a mirror, with no reflection at its front, absorbs 2.4. With only the radiative loss of a perfect absorber with that gap, a film's efficiency would be 4.7%. That is as uncertain as the absorption near the edge.", "The shift exceeds the gap that it corrects, so the strength of the absorption near the edge is uncertain. Where that absorption is strong, the index is uncertain too, even at long wavelengths. In a magnet one shift for all transitions is crude, and those within an ion's own shell, which colour many such crystals, are missing. With Pu, spin–orbit coupling could lower the edge by anything from almost nothing to about 1.2 eV, and no value from this spectrum is corrected for that. If p, d or f levels of Pu form a band edge, spin–orbit coupling mixes them, which can brighten a weak or forbidden transition, though not one that parity forbids, and can shrink the spread between polarisations. r²SCAN misplaces the f levels of Pu, so the transitions from or to them are unreliable.", "The remaining notes are on the crystal's structure and ground state.", "The ground state's moments on plutonium are the spins alone, without the orbital moments that spin–orbit coupling brings. The real moments on plutonium, and their order, may be quite different, or they may vanish."]}, "run_times": {"this_property": ["HSE06 single point with band energies, 2 runs (16 atoms, 36 k-points, bands at 6 k-points, spin-polarised): 6.7 to 14 min each on 16 vCPUs (Intel Xeon).", "PBEsol+U single point, 2 runs (16 atoms, 12 k-points, spin-polarised): 16 to 19 s each on 4 vCPUs (Intel Xeon).", "PBEsol+U search for the lowest filling of the orbitals (16 atoms, 12 k-points, spin-polarised, light settings): 2.5 min on 4 vCPUs (Intel Xeon).", "r²SCAN single point with independent-particle optics, 2 runs (16 atoms, 168 k-points, spin-polarised): 55 s (1 k-point for the optics, 46 empty bands) and 16 min (74 empty bands, k·p interpolation between the k-points) on 16 vCPUs (Intel Xeon).", "Together these used 10 vCPU-hours."]}}